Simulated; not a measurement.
{"formula": "MnFeGa", "space_group": "Pnma", "property": "Bader charges", "method": {"name": "r²SCAN, with Bader's analysis of the density", "program": "our DFT code", "known_error": "In our tests on over 100 crystals, our DFT code's and VASP's mean charges of an element differed by 0.01 e in the median, and by about 0.3 e at most, in perchlorates, where our DFT code's match a calculation with all the electrons."}, "notes": ["A Bader charge is not an oxidation state: in a salt it's usually smaller, and in an alloy it also counts how the atoms share the space.", "Our own script averages the atoms' charges, and gives any maximum of the density on a bond between two like atoms of a non-metal or metalloid to those atoms.", "Electrons between the atoms, as in an electride, count as an atom's unless the density has a maximum there.", "The remaining notes are on the crystal's structure and ground state.", "r²SCAN puts the magnetic metals Cr, Fe and Co too low in energy beside many of their compounds, so one that has been made can seem unstable, most of all where that element is among its competing phases.", "r²SCAN can give a metal moments that are too large, or that the real one lacks, and can choose the wrong order.", "r²SCAN's large moments on Mn made several metals' volumes over 5% too large in our tests."], "caution": "The crystal's structure or ground state is in some doubt; see the notes after the results.", "values": {"mean_charges_e": {"Mn": 0.4, "Fe": -0.15, "Ga": -0.24}, "mean_basin_volumes_Å3": {"Mn": 12.0, "Fe": 12.9, "Ga": 14.4}}, "structure": {"cell": {"a": 5.172, "b": 4.162, "c": 7.314}, "sites": [["Mn", "4c", 0.0086, 0.25, 0.2395], ["Fe", "4c", 0.2076, 0.25, 0.9153], ["Ga", "4c", 0.22, 0.25, 0.5833]], "relaxed_in": "r²SCAN", "starting_structure": "a calculated one from the Alexandria database"}, "ground_state": {"method": "r²SCAN", "program": "our DFT code", "energy_above_hull_meV_per_atom": 68, "magnetic_order": "antiferromagnetic"}, "notes_on_the_results": {"notes": ["The remaining notes are on the crystal's structure and ground state.", "Another structure of this formula, one from OQMD in space group Pnma too but with its atoms arranged differently, lies 55 meV per atom below the crystal."]}, "run_times": {"this_property": ["Our DFT code, r²SCAN single point with Bader charges (12 atoms, 560 k-points, spin-polarised): 1.8 min on 16 vCPUs (Intel Xeon)."]}}